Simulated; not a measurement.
{"formula": "CuCoGaF6", "space_group": "P-31c", "property": "band gap", "method": {"name": "HSE06, without phonons or spin–orbit coupling", "program": "dft", "known_error": "In our tests on 44 magnetic insulators of 3d metals, HSE06 missed the measured gap, mostly an edge of absorption, by 0.7 eV on average, and was usually too wide."}, "notes": ["HSE06 can hold up moments and open a false gap in a compound that is really a metal, as many with one d electron or a mixed valence are.", "The remaining notes are on the crystal's structure and ground state.", "r²SCAN+U can choose the wrong magnetic order, or give one to a crystal that really has none."], "caution": "The crystal's structure or ground state is in some doubt; see the notes after the results.", "structure": {"cell": {"a": 5.223, "c": 9.13}, "sites": [["Cu", "2b", 0, 0, 0], ["Co", "2c", "1/3", "2/3", 0.25], ["Ga", "2d", "2/3", "1/3", 0.25], ["F", "12i", 0.0212, 0.3667, 0.637]], "relaxed_in": "r²SCAN+U (U = 2.3 eV on Co)", "starting_structure": "a calculated one from the Alexandria database"}, "values": {"band_gap_eV": 2.24, "gap_type": "direct", "valence_top_at": "Γ", "conduction_bottom_at": "Γ", "least_direct_gap_eV": 2.24, "sizes_of_the_largest_moments_within_atomic_spheres_μB": {"Co": 2.66}}, "ground_state": {"method": "r²SCAN+U", "program": "dft", "energy_above_hull_meV_per_atom": 122, "band_gap_eV": 0.25, "magnetic_order": "antiferromagnetic", "kind_of_order_is_decided_in_this_method": false}, "notes_on_the_results": {"notes": ["The remaining notes are on the crystal's structure and ground state.", "The magnetic order is undecided, since the lowest states are too close to rank with confidence."]}, "run_times": {"this_property": ["HSE06 single point with band energies, 2 runs (18 atoms, 48 k-points, spin-polarised): 87 s (bands at 3 k-points) and 89 s (bands at 5 k-points) on 16 vCPUs (AMD EPYC)."]}}